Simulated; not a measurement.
{"formula": "Sc9Ga3O2", "space_group": "P-3m1", "property": "surface energy and work function", "of": {"face": "(1 0 -1 0)", "termination": "half a plane of Sc, with ScGaO at 0.89 Å, 2 Sc at 1.79 Å and ScGa at 2.67 Å beneath it as cut"}, "method": {"name": "r²SCAN on a slab", "program": "dft", "known_error": "In our r²SCAN tests on four faces of Fe and Ni, work functions were 0.25 to 1.0 eV too low, and Fe's mean surface energy matched measurement; other magnets' are untested."}, "notes": ["The slab was started in the crystal's magnetic order, and no other was tried at the face.", "The surface stress is rough: in our test on one face of a metal, it went from 0.8 to 1.9 N/m with the mesh and the thickness.", "The cut leaves half of one plane on each side, and a face that ends in a whole plane can have very different values.", "The slab is bare and stoichiometric. A learned potential (PET-OMat) chose its cut and starting positions, from which r²SCAN relaxed it. A reconstruction may have been missed, and no other thickness was tried.", "The remaining notes are on the crystal's structure and ground state.", "r²SCAN can give a metal moments that are too large, or that the real one lacks, and can choose the wrong order."], "values": {"surface_energy_J_per_m2": 1.39, "work_function_eV": 3.41, "tensile_surface_stress_averaged_over_directions_N_per_m": 0.5, "outer_atoms_move_out_from_slab_middle_A": {"Sc": -0.08}}, "structure": {"cell": {"a": 6.168, "c": 7.554}, "sites": [["Sc", "3e", 0.5, 0, 0], ["Sc", "6i", 0.1656, 0.8344, 0.3342], ["Ga", "1a", 0, 0, 0], ["Ga", "2d", "1/3", "2/3", 0.6666], ["O", "2d", "1/3", "2/3", 0.163]], "relaxed_in": "r²SCAN", "starting_structure": "a calculated one from the Alexandria database", "slab": {"atoms": 56, "thickness_A": 10.7, "surface_cell": {"a": 6.17, "b": 15.11, "gamma": 90.0}}}, "ground_state": {"method": "r²SCAN", "program": "dft", "energy_above_hull_meV_per_atom": 23, "magnetic_order": "ferromagnetic"}, "notes_on_the_results": {"notes": ["The cut breaks 21.5 Sc–Ga (3.08 to 3.09 Å), 21.5 Sc–Sc (3.08 to 3.10 Å) and 8.6 Sc–O (2.16 to 2.21 Å) bonds per nm², for the two new faces together.", "Another cut of this face gives 1.45 J/m², as the mean of its two sides."]}, "run_times": {"this_property": ["The learned potential PET-OMat, first guess at the structure, which DFT may not use (14 atoms): 7 s on 4 vCPUs (AMD EPYC).", "The learned potential PET-OMat, screening and relaxations of candidate slabs, 3 runs (at most 96 atoms): from 32 s (1 face) to 2.2 min (13 faces) on 16 vCPUs, summing to 3.8 min.", "r²SCAN relaxation in a fixed cell, 2 runs (36 k-points, spin-polarised, cell with vacuum): 34 s (28 atoms, 4 steps) and 3.6 min (42 atoms, 5 steps) on 16 vCPUs (AMD EPYC).", "r²SCAN single point, 2 runs (81 k-points, spin-polarised, cell with vacuum): 37 s (28 atoms) and 4.4 min (42 atoms) on 16 vCPUs (AMD EPYC).", "r²SCAN single point, 4 runs (spin-polarised): from 29 s (14 atoms, 9×9×9 k-mesh) to 5.4 min (56 atoms, 36 k-points, cell with vacuum) on 16 vCPUs, summing to 11 min.", "r²SCAN single point, 2 runs (28 atoms, spin-polarised): 10 s (72 k-points, cell with vacuum) and 11 s (468 k-points) on one H100 GPU.", "r²SCAN relaxation in a fixed cell (28 atoms, 30 k-points, spin-polarised, cell with vacuum, 5 steps): 2.3 min on 16 vCPUs (AMD EPYC).", "r²SCAN relaxation in a fixed cell (56 atoms, 18 k-points, spin-polarised, cell with vacuum, 6 steps): 10 s on one H100 GPU.", "Together these used 6.9 vCPU-hours and 31 s of an H100.", "These runs were for 4 cuts of its faces together."]}}